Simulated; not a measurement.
{"material": "MoIr on SiGe(001)", "family": "metallic compounds on silicon and germanium", "design": {"semiconductor": "SiGe", "face": "(001)", "contact": "MoIr"}, "name": "MoIr on SiGe(001)", "semiconductor": "SiGe", "semiconductor_face": "(001)", "contact": "MoIr", "contact_structure": "relaxed from COD 1523679", "contact_space_group": "Pmma", "spin": "none, so any magnetic order is left out", "terminating_element": null, "segregated_element": null, "method": "Periodic cells of alternating semiconductor and contact, each with two interfaces and its own orientation of the contact, which takes the strain. The learned potential PET-MAD chose each cell's endings and arrangement. Our DFT code then relaxed all but the semiconductor's middle in r²SCAN (PAW, 480 eV). A barrier joins r²SCAN's Fermi level to the bulk's HSE06 band edges through the electrostatic potential in that middle, with spin–orbit coupling in the valence edge. It and the interface energy are means of the cell's two interfaces. The interface energy is against the bulk semiconductor and the strained contact, whose strain energy is the learned potential's, at the chemical potentials given, and against the pure element for any added atoms. A relaxation has settled once its forces are under 0.12 eV/Å and the next step promises under 0.03 eV, or once they are under 0.35 eV/Å and two steps have gained under 0.03 eV.", "check_against_measurements": {"summary": "This method failed its comparison with measurements on such contacts. Against published barriers of 12 compound contacts on Si and Ge, half of them sputtered nitrides and most with one reading, it was 0.30 eV off (root mean square). The difference between two contacts was 0.36 eV off, which is worse than the 0.26 eV of predicting none, and had the right sign in only 7 of 18 pairs that differ by 0.2 eV or more. Three of the nitrides, including the worst miss, had an amorphous layer at the interface, which the calculation lacks, but it fails without them too. SiGe and interface energies are unchecked. So these values are this method's, and aren't known to be a real contact's.", "properties": {}}, "notes": ["every interface is clean and at 0 K; the search lets the outer 3 to 4 Å of each crystal mix, which for a reactive metal can take up most or all of the contact, as that may be only 11 Å thick", "the search is short and can miss the lowest arrangement, and the barriers have no image lowering or band bending", "the k-mesh is shifted to leave out the zone's centre, so states at a band's very edge aren't sampled; a negative barrier means that the Fermi level lies in the band, and its size is rough", "VASP supplied the band edges' small steps from the k-mesh to the true extrema, and the spin–orbit shift", "SiGe is an ordered crystal, which stands for the alloy with equal parts"], "caution": "Some of these results are doubtful; see the notes after them.", "electron_barrier_eV": 0.86, "hole_barrier_eV": 0.17, "hse06_band_gap_eV": 1.03, "interface_energy_J_per_m2": -0.02, "values_are": "means over the cells", "cells_without_a_result": 0, "barrier_standard_error_eV": 0.08, "barrier_standard_error_is": "from the 0.14 eV by which such a contact's cells usually scatter", "chemical_potentials_against_the_elements_eV": {"Si": 0.01, "Ge": 0.01, "Mo": -0.34, "Ir": -0.34}, "cells": [{"contact_face": "(001)", "contact_strains_percent": [4.2, 0.5], "area_angstrom2": 76.9, "formula": "Ge45Ir36Mo24Si53", "electron_barrier_eV": 0.82, "hole_barrier_eV": 0.22, "interface_energy_J_per_m2": 0.05, "rough_electron_barriers_at_the_semiconductors_upper_and_lower_faces_from_the_field_in_its_middle_eV": [0.7, 0.93], "k_mesh": [6, 2, 1], "largest_force_eV_per_angstrom": 0.093, "relaxation_settled": true, "thickest_mixed_layer_angstrom": 2.2, "contact_atoms": 60, "contact_atoms_over_3.6_angstrom_from_the_semiconductors": 24, "structure_from_the_learned_potential": {"lattice_angstrom": [[3.921, 3.921, 0.0], [-11.762, 7.841, 0.0], [-2.996, 4.087, 37.912]], "species": ["Mo", "Mo", "Mo", "Mo", "Mo", "Mo", "Ir", "Ir", "Ir", "Ir", "Ir", "Ir", "Si", "Ir", "Si", "Ir", "Ir", "Si", "Si", "Si", "Si", "Si", "Ge", "Ir", "Ir", "Ge", "Ge", "Ge", "Ge", "Si", "Si", "Si", "Si", "Si", "Ge", "Ge", "Ge", "Ge", "Ge", "Si", "Si", "Si", "Si", "Si", "Ge", "Ge", "Ge", "Ge", "Ge", "Si", "Si", "Si", "Si", "Si", "Ge", "Ge", "Ge", "Ge", "Ge", "Si", "Si", "Si", "Si", "Si", "Ge", "Ge", "Ge", "Ge", "Ge", "Si", "Si", "Si", "Si", "Si", "Ge", "Ge", "Ge", "Ge", "Ge", "Si", "Si", "Si", "Si", "Si", "Ge", "Ge", "Ge", "Ge", "Ge", "Si", "Si", "Si", "Si", "Si", "Ge", "Ge", "Ge", "Ge", "Ge", "Si", "Si", "Si", "Si", "Ge", "Si", "Ge", "Ge", "Ge", "Ir", "Ir", "Ir", "Ir", "Ge", "Si", "Si", "Si", "Ir", "Ir", "Si", "Si", "Ir", "Si", "Ir", "Ir", "Ir", "Ir", "Ir", "Ir", "Mo", "Mo", "Mo", "Mo", "Mo", "Mo", "Mo", "Mo", "Mo", "Mo", "Mo", "Mo", "Ir", "Ir", "Ir", "Ir", "Ir", "Ir", "Ir", "Ir", "Ir", "Ir", "Ir", "Ir", "Mo", "Mo", "Mo", "Mo", "Mo", "Mo"], "cartesian_positions_angstrom": [[-7.774, 8.477, -15.156], [-9.679, 6.59, -15.139], [0.8, 3.977, -15.111], [-1.172, 2.042, -15.097], [-2.555, 7.253, -15.081], [-4.462, 5.34, -15.065], [-1.797, 4.633, -14.483], [-3.773, 2.653, -14.429], [-8.393, 11.15, -14.361], [-7.094, 5.939, -14.295], [-5.174, 7.96, -14.205], [1.367, 1.392, -14.178], [-7.088, 9.559, -13.031], [-5.326, 4.154, -12.761], [-8.901, 7.897, -12.738], [-0.275, 3.222, -12.618], [-3.296, 6.015, -12.587], [-0.344, 0.845, -12.513], [-2.707, 3.605, -12.51], [-0.798, 5.626, -12.39], [-3.656, 8.387, -12.295], [2.115, 2.764, -12.26], [-5.711, 6.564, -12.181], [-5.311, 9.784, -11.516], [-8.046, 9.364, -10.827], [-7.372, 6.999, -10.401], [-0.104, 2.05, -10.379], [-3.915, 2.675, -10.216], [-3.808, 5.298, -10.21], [-6.216, 9.776, -9.293], [-9.745, 9.69, -9.233], [-1.998, 1.972, -8.967], [-1.894, 5.901, -8.894], [-5.779, 5.939, -8.914], [-9.86, 7.79, -7.752], [1.967, 3.823, -7.723], [-5.836, 7.949, -7.645], [-5.96, 3.96, -7.558], [-1.873, 3.912, -7.544], [-0.004, -0.011, -6.286], [-3.965, 7.866, -6.189], [-7.872, 7.829, -6.316], [0.082, 3.904, -6.22], [-3.917, 3.931, -6.245], [0.0, 1.96, -4.852], [-7.841, 5.881, -4.852], [-7.841, 9.802, -4.852], [0.0, 5.881, -4.852], [-3.921, 5.881, -4.852], [-5.881, 9.802, -3.465], [-1.96, 5.881, -3.465], [-5.881, 5.881, -3.465], [1.96, 1.96, -3.465], [-1.96, 1.96, -3.465], [-9.802, 7.841, -2.079], [-5.881, 3.921, -2.079], [-5.881, 7.841, -2.079], [1.96, 3.921, -2.079], [-1.96, 3.921, -2.079], [-3.921, 7.841, -0.693], [0.0, 3.921, -0.693], [-3.921, 3.921, -0.693], [-7.841, 7.841, -0.693], [0.0, 0.0, -0.693], [-7.841, 5.881, 0.693], [0.0, 5.881, 0.693], [-3.921, 5.881, 0.693], [-7.841, 9.802, 0.693], [0.0, 1.96, 0.693], [-1.96, 5.881, 2.079], [1.96, 1.96, 2.079], [-1.96, 1.96, 2.079], [-5.881, 5.881, 2.079], [-5.881, 9.802, 2.079], [-5.881, 3.921, 3.465], [1.96, 3.921, 3.465], [-1.96, 3.921, 3.465], [-5.881, 7.841, 3.465], [-9.802, 7.841, 3.465], [0.0, 3.921, 4.852], [-7.841, 7.841, 4.852], [0.0, 0.0, 4.852], [-3.921, 3.921, 4.852], [-3.921, 7.841, 4.852], [0.046, 5.892, 6.243], [-7.891, 9.79, 6.237], [-0.011, 1.991, 6.28], [-3.916, 5.876, 6.223], [-7.835, 5.856, 6.24], [-1.937, 5.88, 7.568], [-5.915, 9.705, 7.578], [-5.86, 5.841, 7.634], [1.939, 1.986, 7.699], [-1.956, 2.091, 7.726], [-9.83, 7.715, 8.928], [-1.929, 7.78, 8.975], [1.994, 4.028, 9.057], [-5.921, 7.77, 9.032], [-1.93, 4.112, 9.169], [-3.886, 7.525, 10.278], [-7.932, 7.562, 10.367], [-7.795, 11.654, 10.433], [0.085, 4.445, 10.457], [-0.563, 6.771, 10.905], [-3.146, 5.36, 11.077], [-8.589, 9.561, 11.474], [0.678, 1.838, 11.642], [-7.885, 5.561, 11.739], [0.17, 3.917, 12.728], [-7.521, 11.316, 12.93], [-3.999, 4.111, 12.954], [-1.921, 5.959, 13.098], [-4.437, 6.427, 13.53], [-6.318, 4.361, 13.702], [-7.255, 9.116, 13.751], [-9.236, 7.29, 13.757], [1.864, 1.91, 13.913], [-6.875, 6.767, 13.945], [2.275, 4.245, 13.937], [-1.765, 3.66, 13.97], [-4.864, 8.764, 13.991], [0.305, 5.885, 14.008], [0.125, 3.745, 15.6], [-5.115, 5.114, 15.632], [-3.164, 7.07, 15.654], [-6.488, 10.353, 15.69], [-1.907, 1.893, 15.654], [-8.419, 8.373, 15.76], [0.728, 1.183, 16.382], [-7.754, 5.753, 16.423], [-5.798, 7.713, 16.428], [2.684, 3.109, 16.438], [-2.562, 4.518, 16.424], [-0.631, 6.431, 16.428], [-6.162, 4.171, 18.038], [-9.422, 7.403, 18.08], [-0.9, 2.815, 18.015], [-4.198, 6.139, 18.051], [-7.442, 9.36, 18.088], [1.046, 4.785, 18.011], [-4.831, 8.718, 18.791], [-0.275, 0.22, 18.808], [-3.518, 3.481, 18.756], [-6.794, 6.757, 18.792], [1.685, 2.175, 18.758], [-1.564, 5.442, 18.744], [-3.183, 7.077, 20.47], [-6.473, 10.349, 20.444], [-1.909, 1.85, 20.454], [-5.144, 5.124, 20.424], [-8.433, 8.388, 20.457], [0.047, 3.801, 20.432], [-7.75, 5.779, 21.125], [0.732, 1.174, 21.197], [-2.556, 4.471, 21.184], [-5.802, 7.741, 21.144], [2.715, 3.131, 21.218], [-0.602, 6.445, 21.187]]}, "structure_relaxed_in_r2scan": {"lattice_angstrom": [[3.921, 3.921, 0.0], [-11.762, 7.841, 0.0], [-2.996, 4.102, 37.838]], "species": ["Mo", "Mo", "Mo", "Mo", "Mo", "Mo", "Ir", "Ir", "Ir", "Ir", "Ir", "Ir", "Si", "Ir", "Si", "Ir", "Ir", "Si", "Si", "Si", "Si", "Si", "Ge", "Ir", "Ir", "Ge", "Ge", "Ge", "Ge", "Si", "Si", "Si", "Si", "Si", "Ge", "Ge", "Ge", "Ge", "Ge", "Si", "Si", "Si", "Si", "Si", "Ge", "Ge", "Ge", "Ge", "Ge", "Si", "Si", "Si", "Si", "Si", "Ge", "Ge", "Ge", "Ge", "Ge", "Si", "Si", "Si", "Si", "Si", "Ge", "Ge", "Ge", "Ge", "Ge", "Si", "Si", "Si", "Si", "Si", "Ge", "Ge", "Ge", "Ge", "Ge", "Si", "Si", "Si", "Si", "Si", "Ge", "Ge", "Ge", "Ge", "Ge", "Si", "Si", "Si", "Si", "Si", "Ge", "Ge", "Ge", "Ge", "Ge", "Si", "Si", "Si", "Si", "Ge", "Si", "Ge", "Ge", "Ge", "Ir", "Ir", "Ir", "Ir", "Ge", "Si", "Si", "Si", "Ir", "Ir", "Si", "Si", "Ir", "Si", "Ir", "Ir", "Ir", "Ir", "Ir", "Ir", "Mo", "Mo", "Mo", "Mo", "Mo", "Mo", "Mo", "Mo", "Mo", "Mo", "Mo", "Mo", "Ir", "Ir", "Ir", "Ir", "Ir", "Ir", "Ir", "Ir", "Ir", "Ir", "Ir", "Ir", "Mo", "Mo", "Mo", "Mo", "Mo", "Mo"], "cartesian_positions_angstrom": [[-7.813, 8.467, -15.107], [-9.696, 6.569, -15.077], [0.741, 3.999, -15.071], [-1.22, 2.015, -15.044], [-2.546, 7.214, -15.022], [-4.502, 5.271, -15.009], [-1.839, 4.606, -14.446], [-3.822, 2.637, -14.375], [-8.42, 11.126, -14.339], [-7.119, 5.925, -14.255], [-5.212, 7.952, -14.223], [1.341, 1.372, -14.184], [-7.118, 9.543, -12.999], [-5.364, 4.14, -12.681], [-8.938, 7.97, -12.686], [-0.303, 3.184, -12.551], [-3.292, 5.95, -12.519], [-0.343, 0.823, -12.495], [-2.732, 3.535, -12.442], [-0.826, 5.587, -12.332], [-3.715, 8.337, -12.3], [2.108, 2.738, -12.267], [-5.707, 6.554, -12.174], [-5.317, 9.83, -11.525], [-8.028, 9.424, -10.776], [-7.386, 7.013, -10.396], [-0.11, 1.997, -10.338], [-3.911, 2.69, -10.18], [-3.821, 5.289, -10.155], [-6.204, 9.777, -9.253], [-9.751, 9.675, -9.192], [-2.003, 1.966, -8.931], [-1.898, 5.907, -8.864], [-5.785, 5.963, -8.891], [-9.854, 7.785, -7.723], [1.951, 3.814, -7.701], [-5.822, 7.97, -7.625], [-5.962, 3.975, -7.558], [-1.881, 3.913, -7.526], [-0.01, -0.017, -6.275], [-3.952, 7.867, -6.175], [-7.862, 7.828, -6.299], [0.072, 3.901, -6.205], [-3.924, 3.936, -6.241], [0.0, 1.96, -4.852], [-7.841, 5.881, -4.852], [-7.841, 9.802, -4.852], [0.0, 5.881, -4.852], [-3.921, 5.881, -4.852], [-5.881, 9.802, -3.465], [-1.96, 5.881, -3.465], [-5.881, 5.881, -3.465], [1.96, 1.96, -3.465], [-1.96, 1.96, -3.465], [-9.802, 7.841, -2.079], [-5.881, 3.921, -2.079], [-5.881, 7.841, -2.079], [1.96, 3.921, -2.079], [-1.96, 3.921, -2.079], [-3.921, 7.841, -0.693], [0.0, 3.921, -0.693], [-3.921, 3.921, -0.693], [-7.841, 7.841, -0.693], [0.0, 0.0, -0.693], [-7.841, 5.881, 0.693], [0.0, 5.881, 0.693], [-3.921, 5.881, 0.693], [-7.841, 9.802, 0.693], [0.0, 1.96, 0.693], [-1.96, 5.881, 2.079], [1.96, 1.96, 2.079], [-1.96, 1.96, 2.079], [-5.881, 5.881, 2.079], [-5.881, 9.802, 2.079], [-5.881, 3.921, 3.465], [1.96, 3.921, 3.465], [-1.96, 3.921, 3.465], [-5.881, 7.841, 3.465], [-9.802, 7.841, 3.465], [0.0, 3.921, 4.852], [-7.841, 7.841, 4.852], [0.0, 0.0, 4.852], [-3.921, 3.921, 4.852], [-3.921, 7.841, 4.852], [0.031, 5.89, 6.255], [-7.879, 9.792, 6.242], [0.01, 1.985, 6.246], [-3.911, 5.884, 6.21], [-7.828, 5.865, 6.239], [-1.963, 5.887, 7.586], [-5.899, 9.72, 7.58], [-5.844, 5.88, 7.612], [1.936, 2.0, 7.674], [-1.919, 2.062, 7.667], [-9.818, 7.749, 8.908], [-1.85, 7.832, 8.938], [1.925, 4.035, 9.054], [-5.855, 7.79, 9.054], [-1.879, 4.078, 9.17], [-3.775, 7.629, 10.306], [-7.908, 7.606, 10.343], [-7.821, 11.67, 10.354], [0.077, 4.601, 10.536], [-0.076, 7.15, 10.573], [-3.071, 5.576, 11.353], [-8.644, 9.602, 11.37], [0.622, 1.811, 11.633], [-7.827, 5.648, 11.764], [0.194, 3.879, 12.751], [-7.54, 11.283, 12.88], [-4.104, 4.074, 12.956], [-1.959, 5.814, 13.46], [-4.529, 6.397, 13.538], [-6.363, 4.328, 13.704], [-7.343, 9.095, 13.743], [-9.287, 7.281, 13.767], [1.921, 1.847, 13.844], [-6.942, 6.772, 13.957], [2.282, 4.214, 13.963], [-1.75, 3.473, 13.902], [-4.909, 8.759, 13.944], [0.337, 5.862, 13.964], [0.114, 3.702, 15.62], [-5.193, 5.116, 15.649], [-3.259, 7.083, 15.676], [-6.54, 10.349, 15.686], [-1.934, 1.865, 15.676], [-8.456, 8.36, 15.798], [0.71, 1.202, 16.405], [-7.824, 5.756, 16.402], [-5.869, 7.728, 16.418], [2.649, 3.095, 16.42], [-2.595, 4.53, 16.362], [-0.702, 6.423, 16.372], [-6.186, 4.159, 18.032], [-9.448, 7.393, 18.091], [-0.943, 2.827, 18.024], [-4.229, 6.1, 18.043], [-7.476, 9.353, 18.094], [1.006, 4.77, 18.016], [-4.868, 8.697, 18.772], [-0.31, 0.214, 18.787], [-3.555, 3.473, 18.733], [-6.832, 6.743, 18.769], [1.647, 2.174, 18.753], [-1.59, 5.43, 18.702], [-3.215, 7.055, 20.433], [-6.509, 10.346, 20.451], [-1.942, 1.841, 20.449], [-5.179, 5.111, 20.407], [-8.473, 8.387, 20.457], [0.012, 3.802, 20.41], [-7.786, 5.748, 21.104], [0.679, 1.177, 21.165], [-2.588, 4.455, 21.142], [-5.844, 7.726, 21.116], [2.678, 3.138, 21.182], [-0.632, 6.43, 21.132]]}}, {"contact_face": "(001)", "contact_strains_percent": [5.9, -1.1], "area_angstrom2": 76.9, "formula": "Ge40Ir38Mo24Si46", "electron_barrier_eV": 0.76, "hole_barrier_eV": 0.27, "interface_energy_J_per_m2": 0.05, "rough_electron_barriers_at_the_semiconductors_upper_and_lower_faces_from_the_field_in_its_middle_eV": [0.96, 0.57], "depth_of_the_deepest_atom_whose_bonding_differs_from_the_bulks_angstrom": 4.3, "k_mesh": [4, 4, 1], "largest_force_eV_per_angstrom": 0.085, "relaxation_settled": true, "thickest_mixed_layer_angstrom": 2.3, "contact_atoms": 62, "contact_atoms_over_3.6_angstrom_from_the_semiconductors": 24, "structure_from_the_learned_potential": {"lattice_angstrom": [[3.921, 7.841, 0.0], [-7.841, 3.921, 0.0], [-0.494, 2.8, 34.96]], "species": ["Mo", "Mo", "Mo", "Mo", "Mo", "Mo", "Ir", "Ir", "Ir", "Ir", "Ir", "Ir", "Si", "Ir", "Si", "Ir", "Ir", "Si", "Ge", "Si", "Ge", "Si", "Ir", "Ir", "Ge", "Ir", "Ge", "Ir", "Si", "Si", "Si", "Si", "Ge", "Si", "Ge", "Ge", "Ge", "Ge", "Ge", "Si", "Si", "Si", "Si", "Si", "Ge", "Ge", "Ge", "Ge", "Ge", "Si", "Si", "Si", "Si", "Si", "Ge", "Ge", "Ge", "Ge", "Ge", "Si", "Si", "Si", "Si", "Si", "Ge", "Ge", "Ge", "Ge", "Ge", "Si", "Si", "Si", "Si", "Si", "Ge", "Ge", "Ge", "Ge", "Ge", "Si", "Si", "Si", "Si", "Si", "Ge", "Ge", "Ge", "Ge", "Ge", "Si", "Si", "Si", "Si", "Si", "Ge", "Ge", "Ge", "Ge", "Ir", "Ge", "Si", "Ir", "Si", "Si", "Si", "Si", "Si", "Ir", "Ir", "Ir", "Ir", "Ir", "Ir", "Ir", "Ir", "Ir", "Ir", "Ir", "Mo", "Mo", "Mo", "Mo", "Mo", "Mo", "Mo", "Mo", "Mo", "Mo", "Mo", "Mo", "Ir", "Ir", "Ir", "Ir", "Ir", "Ir", "Ir", "Ir", "Ir", "Ir", "Ir", "Ir", "Mo", "Mo", "Mo", "Mo", "Mo", "Mo"], "cartesian_positions_angstrom": [[-2.184, 1.173, -14.778], [-4.825, 5.619, -14.741], [-0.927, 3.695, -14.754], [0.336, 6.254, -14.739], [-3.46, 8.388, -14.704], [-2.196, 10.882, -14.656], [1.782, 4.036, -14.101], [0.372, 1.394, -14.028], [-3.505, 3.402, -13.996], [-2.307, 6.07, -13.923], [-0.796, 8.613, -13.86], [2.892, 6.693, -13.901], [1.142, 7.86, -12.387], [-5.384, 4.557, -12.324], [-1.162, 4.74, -12.307], [-1.541, 2.369, -12.257], [-4.16, 7.336, -12.116], [1.97, 5.264, -12.123], [1.146, 2.674, -12.031], [-1.669, 7.376, -11.929], [-3.704, 11.434, -11.843], [-3.766, 3.006, -11.559], [-1.963, 9.678, -11.491], [0.117, 6.119, -10.864], [-4.048, 5.555, -10.386], [2.273, 8.084, -10.23], [-3.931, 8.884, -10.223], [-1.998, 3.972, -10.051], [-0.331, 2.205, -10.041], [1.856, 5.872, -9.174], [-1.544, 9.8, -9.162], [-1.485, 6.048, -9.101], [-3.002, 1.95, -8.958], [-6.01, 5.878, -8.954], [-1.972, 7.899, -7.685], [-5.906, 3.868, -7.678], [1.999, 7.798, -7.642], [1.943, 3.955, -7.63], [-1.96, 3.957, -7.535], [-0.001, 7.832, -6.274], [-3.967, 3.944, -6.25], [-3.923, 7.85, -6.268], [0.017, -0.008, -6.252], [0.016, 3.913, -6.224], [-3.921, 1.96, -4.852], [-3.921, 5.881, -4.852], [-3.921, 9.802, -4.852], [0.0, 1.96, -4.852], [0.0, 5.881, -4.852], [1.96, 5.881, -3.465], [-1.96, 1.96, -3.465], [-1.96, 5.881, -3.465], [-1.96, 9.802, -3.465], [-5.881, 5.881, -3.465], [1.96, 7.841, -2.079], [-1.96, 3.921, -2.079], [-1.96, 7.841, -2.079], [-5.881, 3.921, -2.079], [1.96, 3.921, -2.079], [-3.921, 7.841, -0.693], [0.0, 0.0, -0.693], [0.0, 3.921, -0.693], [0.0, 7.841, -0.693], [-3.921, 3.921, -0.693], [-3.921, 9.802, 0.693], [0.0, 1.96, 0.693], [0.0, 5.881, 0.693], [-3.921, 1.96, 0.693], [-3.921, 5.881, 0.693], [-1.96, 5.881, 2.079], [-1.96, 9.802, 2.079], [-5.881, 5.881, 2.079], [1.96, 5.881, 2.079], [-1.96, 1.96, 2.079], [-1.96, 7.841, 3.465], [-5.881, 3.921, 3.465], [1.96, 3.921, 3.465], [1.96, 7.841, 3.465], [-1.96, 3.921, 3.465], [0.0, 3.921, 4.852], [0.0, 7.841, 4.852], [-3.921, 3.921, 4.852], [-3.921, 7.841, 4.852], [0.0, 0.0, 4.852], [-0.031, 5.875, 6.162], [-3.875, 1.993, 6.24], [-3.848, 5.883, 6.301], [-3.874, 9.809, 6.27], [-0.066, 1.921, 6.256], [1.889, 5.976, 7.524], [-5.925, 5.865, 7.589], [-1.87, 9.645, 7.671], [-1.98, 1.913, 7.774], [-1.812, 5.981, 7.766], [-5.793, 3.858, 8.889], [1.6, 4.004, 8.829], [1.133, 7.771, 9.002], [-1.659, 3.905, 9.12], [-1.444, 7.863, 9.208], [-3.819, 7.523, 9.455], [-3.127, 4.157, 10.98], [0.154, 4.157, 10.989], [-0.575, 9.276, 11.007], [-0.939, 6.36, 11.018], [3.818, 7.191, 11.243], [2.462, 4.707, 11.33], [1.174, 1.952, 11.284], [1.429, 6.892, 11.386], [-5.512, 3.694, 11.276], [-1.226, 1.532, 11.388], [-2.941, 8.895, 11.412], [-4.196, 6.252, 11.5], [-3.396, 2.626, 12.874], [-1.99, 5.202, 12.887], [-0.773, 7.853, 12.998], [1.784, 3.318, 13.221], [3.18, 5.906, 13.312], [0.573, 0.645, 13.243], [1.837, 8.236, 13.815], [-0.835, 2.891, 13.791], [-3.364, 7.453, 13.84], [0.537, 5.625, 13.83], [-4.648, 4.874, 13.859], [-2.014, 10.144, 13.877], [-2.712, 3.901, 15.408], [1.218, 1.945, 15.516], [-0.088, 9.153, 15.428], [3.836, 7.208, 15.548], [-1.418, 6.522, 15.419], [2.533, 4.551, 15.537], [-0.101, 4.242, 16.187], [-4.014, 6.197, 16.219], [-1.402, 1.654, 16.189], [-5.316, 3.589, 16.228], [1.205, 6.855, 16.197], [-2.708, 8.826, 16.228], [-2.065, 5.206, 17.861], [1.863, 3.258, 17.908], [-3.369, 2.592, 17.884], [0.563, 0.664, 17.907], [-0.738, 7.854, 17.865], [3.177, 5.91, 17.925], [-0.734, 2.915, 18.606], [-4.686, 4.912, 18.65], [1.874, 8.203, 18.606], [-2.037, 10.16, 18.672], [0.515, 5.518, 18.588], [-3.352, 7.506, 18.63]]}, "structure_relaxed_in_r2scan": {"lattice_angstrom": [[3.921, 7.841, 0.0], [-7.841, 3.921, 0.0], [-0.898, 3.009, 34.859]], "species": ["Mo", "Mo", "Mo", "Mo", "Mo", "Mo", "Ir", "Ir", "Ir", "Ir", "Ir", "Ir", "Si", "Ir", "Si", "Ir", "Ir", "Si", "Ge", "Si", "Ge", "Si", "Ir", "Ir", "Ge", "Ir", "Ge", "Ir", "Si", "Si", "Si", "Si", "Ge", "Si", "Ge", "Ge", "Ge", "Ge", "Ge", "Si", "Si", "Si", "Si", "Si", "Ge", "Ge", "Ge", "Ge", "Ge", "Si", "Si", "Si", "Si", "Si", "Ge", "Ge", "Ge", "Ge", "Ge", "Si", "Si", "Si", "Si", "Si", "Ge", "Ge", "Ge", "Ge", "Ge", "Si", "Si", "Si", "Si", "Si", "Ge", "Ge", "Ge", "Ge", "Ge", "Si", "Si", "Si", "Si", "Si", "Ge", "Ge", "Ge", "Ge", "Ge", "Si", "Si", "Si", "Si", "Si", "Ge", "Ge", "Ge", "Ge", "Ir", "Ge", "Si", "Ir", "Si", "Si", "Si", "Si", "Si", "Ir", "Ir", "Ir", "Ir", "Ir", "Ir", "Ir", "Ir", "Ir", "Ir", "Ir", "Mo", "Mo", "Mo", "Mo", "Mo", "Mo", "Mo", "Mo", "Mo", "Mo", "Mo", "Mo", "Ir", "Ir", "Ir", "Ir", "Ir", "Ir", "Ir", "Ir", "Ir", "Ir", "Ir", "Ir", "Mo", "Mo", "Mo", "Mo", "Mo", "Mo"], "cartesian_positions_angstrom": [[-2.042, 1.119, -14.698], [-4.636, 5.582, -14.677], [-0.777, 3.614, -14.732], [0.513, 6.229, -14.728], [-3.313, 8.334, -14.649], [-2.06, 10.8, -14.603], [1.909, 3.976, -14.108], [0.507, 1.342, -14.017], [-3.348, 3.346, -13.983], [-2.141, 6.001, -13.916], [-0.633, 8.558, -13.839], [3.066, 6.598, -13.841], [1.276, 7.757, -12.353], [-5.263, 4.517, -12.308], [-1.09, 4.72, -12.246], [-1.35, 2.382, -12.217], [-4.042, 7.291, -12.103], [1.975, 5.199, -12.138], [1.299, 2.636, -11.995], [-1.539, 7.351, -11.928], [-3.621, 11.443, -11.782], [-3.662, 2.936, -11.579], [-1.901, 9.661, -11.549], [0.201, 6.071, -10.788], [-3.981, 5.513, -10.365], [2.336, 8.092, -10.203], [-3.814, 8.78, -10.2], [-1.924, 3.936, -10.014], [-0.236, 2.184, -9.998], [1.998, 5.857, -9.204], [-1.496, 9.781, -9.187], [-1.474, 6.047, -9.109], [-2.983, 1.93, -8.917], [-5.914, 5.889, -8.926], [-1.992, 7.887, -7.689], [-5.917, 3.841, -7.694], [2.009, 7.818, -7.635], [1.958, 3.982, -7.612], [-1.984, 3.918, -7.518], [-0.005, 7.82, -6.279], [-3.989, 3.942, -6.243], [-3.927, 7.849, -6.246], [0.025, -0.001, -6.24], [0.01, 3.912, -6.224], [-3.921, 1.96, -4.852], [-3.921, 5.881, -4.852], [-3.921, 9.802, -4.852], [0.0, 1.96, -4.852], [0.0, 5.881, -4.852], [1.96, 5.881, -3.465], [-1.96, 1.96, -3.465], [-1.96, 5.881, -3.465], [-1.96, 9.802, -3.465], [-5.881, 5.881, -3.465], [1.96, 7.841, -2.079], [-1.96, 3.921, -2.079], [-1.96, 7.841, -2.079], [-5.881, 3.921, -2.079], [1.96, 3.921, -2.079], [-3.921, 7.841, -0.693], [0.0, 0.0, -0.693], [0.0, 3.921, -0.693], [0.0, 7.841, -0.693], [-3.921, 3.921, -0.693], [-3.921, 9.802, 0.693], [0.0, 1.96, 0.693], [0.0, 5.881, 0.693], [-3.921, 1.96, 0.693], [-3.921, 5.881, 0.693], [-1.96, 5.881, 2.079], [-1.96, 9.802, 2.079], [-5.881, 5.881, 2.079], [1.96, 5.881, 2.079], [-1.96, 1.96, 2.079], [-1.96, 7.841, 3.465], [-5.881, 3.921, 3.465], [1.96, 3.921, 3.465], [1.96, 7.841, 3.465], [-1.96, 3.921, 3.465], [0.0, 3.921, 4.852], [0.0, 7.841, 4.852], [-3.921, 3.921, 4.852], [-3.921, 7.841, 4.852], [0.0, 0.0, 4.852], [-0.063, 5.872, 6.179], [-3.884, 1.991, 6.218], [-3.826, 5.899, 6.294], [-3.836, 9.797, 6.277], [-0.076, 1.927, 6.232], [1.916, 5.944, 7.482], [-5.925, 5.856, 7.534], [-1.819, 9.615, 7.712], [-1.984, 1.976, 7.735], [-1.839, 6.028, 7.799], [-5.829, 3.871, 8.86], [1.592, 3.961, 8.78], [1.198, 7.792, 8.84], [-1.815, 3.963, 9.115], [-1.307, 7.91, 9.351], [-3.745, 7.573, 9.431], [-3.377, 4.243, 10.94], [0.059, 4.212, 10.857], [-0.725, 9.458, 11.067], [-1.168, 6.288, 11.113], [3.537, 7.35, 11.154], [2.287, 4.864, 11.247], [0.945, 2.034, 11.226], [1.099, 7.082, 11.227], [-5.754, 3.82, 11.253], [-1.455, 1.7, 11.337], [-3.172, 9.041, 11.34], [-4.421, 6.388, 11.448], [-3.649, 2.78, 12.931], [-2.297, 5.326, 12.938], [-1.02, 7.985, 13.019], [1.56, 3.446, 13.16], [2.883, 6.081, 13.202], [0.31, 0.784, 13.214], [1.617, 8.404, 13.752], [-1.074, 3.022, 13.748], [-3.629, 7.654, 13.769], [0.273, 5.732, 13.782], [-4.897, 5.052, 13.812], [-2.336, 10.238, 13.806], [-2.983, 4.06, 15.404], [0.959, 2.119, 15.466], [-0.372, 9.304, 15.392], [3.56, 7.336, 15.496], [-1.667, 6.662, 15.395], [2.246, 4.723, 15.477], [-0.372, 4.377, 16.132], [-4.28, 6.35, 16.157], [-1.679, 1.794, 16.14], [-5.577, 3.74, 16.143], [0.938, 7.024, 16.131], [-2.972, 8.963, 16.158], [-2.329, 5.36, 17.811], [1.592, 3.403, 17.859], [-3.634, 2.757, 17.842], [0.298, 0.815, 17.841], [-1.013, 7.998, 17.823], [2.908, 6.059, 17.86], [-1.009, 3.09, 18.535], [-4.942, 5.059, 18.578], [1.598, 8.334, 18.502], [-2.318, 10.304, 18.601], [0.242, 5.686, 18.502], [-3.64, 7.681, 18.537]]}}, {"contact_face": "(001)", "contact_strains_percent": [0.5, -6.2], "area_angstrom2": 46.1, "formula": "Ge28Ir26Mo16Si30", "electron_barrier_eV": 1.01, "hole_barrier_eV": 0.02, "interface_energy_J_per_m2": -0.14, "k_mesh": [6, 4, 1], "largest_force_eV_per_angstrom": 0.11, "relaxation_settled": true, "thickest_mixed_layer_angstrom": 2.2, "contact_atoms": 42, "contact_atoms_over_3.6_angstrom_from_the_semiconductors": 18, "structure_from_the_learned_potential": {"lattice_angstrom": [[3.921, 3.921, 0.0], [-7.841, 3.921, 0.0], [-0.118, 0.013, 38.921]], "species": ["Mo", "Mo", "Mo", "Mo", "Ir", "Ir", "Ir", "Ir", "Ir", "Ir", "Ir", "Ir", "Si", "Si", "Si", "Ge", "Ir", "Ge", "Ge", "Si", "Si", "Si", "Ge", "Ge", "Ge", "Si", "Si", "Si", "Ge", "Ge", "Ge", "Si", "Si", "Si", "Ge", "Ge", "Ge", "Si", "Si", "Si", "Ge", "Ge", "Ge", "Si", "Si", "Si", "Ge", "Ge", "Ge", "Si", "Si", "Si", "Ge", "Ge", "Ge", "Si", "Si", "Si", "Ge", "Ge", "Ge", "Si", "Si", "Ge", "Ge", "Ge", "Ir", "Si", "Ge", "Si", "Si", "Ir", "Ir", "Si", "Ir", "Ir", "Ir", "Ir", "Ir", "Ir", "Mo", "Mo", "Mo", "Mo", "Mo", "Mo", "Mo", "Mo", "Ir", "Ir", "Ir", "Ir", "Ir", "Ir", "Ir", "Ir", "Mo", "Mo", "Mo", "Mo"], "cartesian_positions_angstrom": [[1.56, 2.862, -15.345], [-1.397, 5.816, -15.336], [-3.352, 3.856, -15.332], [-0.419, 0.893, -15.323], [-0.884, 3.362, -14.589], [1.034, 5.312, -14.575], [-5.802, 4.34, -14.523], [-3.848, 6.284, -14.522], [2.458, 3.853, -12.758], [-2.294, 4.801, -12.739], [0.494, 1.875, -12.673], [-4.269, 2.868, -12.672], [-1.87, 2.373, -12.568], [-2.82, 7.245, -12.489], [0.083, 4.286, -12.368], [-4.879, 5.24, -12.222], [-3.875, 6.531, -10.482], [-0.096, 5.851, -10.368], [0.098, 1.204, -10.247], [-5.685, 5.903, -9.064], [-1.959, 1.888, -9.069], [-2.136, 5.938, -9.066], [-1.967, 3.914, -7.701], [-5.816, 3.942, -7.614], [1.904, 3.9, -7.614], [-3.884, 3.911, -6.234], [0.006, 0.01, -6.273], [-0.039, 3.922, -6.246], [-3.921, 5.881, -4.852], [0.0, 1.96, -4.852], [-3.921, 1.96, -4.852], [-1.96, 1.96, -3.465], [-1.96, 5.881, -3.465], [1.96, 1.96, -3.465], [-1.96, 3.921, -2.079], [-5.881, 3.921, -2.079], [1.96, 3.921, -2.079], [0.0, 0.0, -0.693], [0.0, 3.921, -0.693], [-3.921, 3.921, -0.693], [0.0, 1.96, 0.693], [-3.921, 1.96, 0.693], [-3.921, 5.881, 0.693], [-1.96, 5.881, 2.079], [1.96, 1.96, 2.079], [-1.96, 1.96, 2.079], [-5.881, 3.921, 3.465], [1.96, 3.921, 3.465], [-1.96, 3.921, 3.465], [0.0, 3.921, 4.852], [-3.921, 3.921, 4.852], [0.0, 0.0, 4.852], [-3.925, 1.96, 6.231], [-3.914, 5.87, 6.25], [-0.005, 1.97, 6.254], [-1.987, 1.985, 7.638], [1.967, 1.968, 7.647], [-1.944, 5.845, 7.646], [-5.889, 3.889, 8.993], [1.988, 3.954, 8.997], [-1.945, 3.911, 9.096], [-3.992, 4.054, 10.427], [0.097, 3.67, 10.458], [0.025, 0.102, 10.533], [-0.064, 5.834, 11.515], [-4.744, 5.95, 11.85], [0.463, 1.98, 12.123], [-1.798, 2.242, 12.405], [-1.562, 5.862, 13.538], [1.487, 2.872, 14.09], [-0.472, 0.828, 14.094], [-1.058, 3.49, 14.27], [-3.975, 6.249, 14.279], [-3.482, 3.869, 14.307], [0.989, 5.309, 14.328], [-5.924, 4.292, 14.366], [0.423, 1.922, 16.137], [2.406, 3.852, 16.185], [-4.469, 2.832, 16.218], [-2.464, 4.85, 16.24], [-4.954, 5.317, 16.966], [-2.98, 7.299, 16.987], [-2.009, 2.378, 16.995], [-0.033, 4.348, 17.052], [-1.52, 5.824, 18.655], [-0.535, 0.91, 18.619], [-3.475, 3.862, 18.602], [1.443, 2.868, 18.626], [-3.966, 6.305, 19.427], [0.941, 5.332, 19.423], [-5.924, 4.349, 19.422], [-1.024, 3.363, 19.422], [-2.494, 4.839, 21.153], [2.409, 3.858, 21.149], [-4.452, 2.88, 21.155], [0.445, 1.894, 21.147], [-2.982, 7.293, 21.97], [-2.001, 2.387, 21.961], [-4.945, 5.324, 21.953], [-0.042, 4.349, 21.937]]}, "structure_relaxed_in_r2scan": {"lattice_angstrom": [[3.921, 3.921, 0.0], [-7.841, 3.921, 0.0], [-0.126, -0.004, 38.898]], "species": ["Mo", "Mo", "Mo", "Mo", "Ir", "Ir", "Ir", "Ir", "Ir", "Ir", "Ir", "Ir", "Si", "Si", "Si", "Ge", "Ir", "Ge", "Ge", "Si", "Si", "Si", "Ge", "Ge", "Ge", "Si", "Si", "Si", "Ge", "Ge", "Ge", "Si", "Si", "Si", "Ge", "Ge", "Ge", "Si", "Si", "Si", "Ge", "Ge", "Ge", "Si", "Si", "Si", "Ge", "Ge", "Ge", "Si", "Si", "Si", "Ge", "Ge", "Ge", "Si", "Si", "Si", "Ge", "Ge", "Ge", "Si", "Si", "Ge", "Ge", "Ge", "Ir", "Si", "Ge", "Si", "Si", "Ir", "Ir", "Si", "Ir", "Ir", "Ir", "Ir", "Ir", "Ir", "Mo", "Mo", "Mo", "Mo", "Mo", "Mo", "Mo", "Mo", "Ir", "Ir", "Ir", "Ir", "Ir", "Ir", "Ir", "Ir", "Mo", "Mo", "Mo", "Mo"], "cartesian_positions_angstrom": [[1.553, 2.885, -15.355], [-1.4, 5.84, -15.337], [-3.331, 3.887, -15.344], [-0.43, 0.912, -15.333], [-0.888, 3.389, -14.575], [1.033, 5.329, -14.562], [-5.8, 4.364, -14.538], [-3.839, 6.31, -14.52], [2.438, 3.846, -12.729], [-2.263, 4.832, -12.705], [0.464, 1.847, -12.665], [-4.26, 2.926, -12.661], [-1.881, 2.381, -12.549], [-2.802, 7.262, -12.449], [0.094, 4.271, -12.335], [-4.907, 5.29, -12.236], [-3.885, 6.51, -10.444], [-0.101, 5.824, -10.369], [0.094, 1.196, -10.248], [-5.69, 5.89, -9.035], [-1.948, 1.886, -9.069], [-2.13, 5.927, -9.053], [-1.973, 3.906, -7.702], [-5.823, 3.936, -7.596], [1.908, 3.894, -7.607], [-3.884, 3.905, -6.228], [0.002, 0.011, -6.26], [-0.041, 3.922, -6.245], [-3.921, 5.881, -4.852], [0.0, 1.96, -4.852], [-3.921, 1.96, -4.852], [-1.96, 1.96, -3.465], [-1.96, 5.881, -3.465], [1.96, 1.96, -3.465], [-1.96, 3.921, -2.079], [-5.881, 3.921, -2.079], [1.96, 3.921, -2.079], [0.0, 0.0, -0.693], [0.0, 3.921, -0.693], [-3.921, 3.921, -0.693], [0.0, 1.96, 0.693], [-3.921, 1.96, 0.693], [-3.921, 5.881, 0.693], [-1.96, 5.881, 2.079], [1.96, 1.96, 2.079], [-1.96, 1.96, 2.079], [-5.881, 3.921, 3.465], [1.96, 3.921, 3.465], [-1.96, 3.921, 3.465], [0.0, 3.921, 4.852], [-3.921, 3.921, 4.852], [0.0, 0.0, 4.852], [-3.924, 1.96, 6.227], [-3.908, 5.869, 6.248], [-0.01, 1.969, 6.256], [-1.995, 1.98, 7.635], [1.972, 1.96, 7.629], [-1.936, 5.845, 7.639], [-5.883, 3.889, 8.99], [2.0, 3.941, 8.991], [-1.933, 3.911, 9.097], [-3.973, 4.06, 10.435], [0.103, 3.642, 10.441], [0.033, 0.093, 10.524], [-0.033, 5.806, 11.505], [-4.745, 5.939, 11.846], [0.485, 1.969, 12.119], [-1.773, 2.229, 12.396], [-1.553, 5.886, 13.513], [1.5, 2.869, 14.076], [-0.478, 0.847, 14.102], [-1.096, 3.49, 14.288], [-3.955, 6.266, 14.273], [-3.49, 3.886, 14.302], [0.973, 5.292, 14.283], [-5.922, 4.319, 14.361], [0.429, 1.931, 16.15], [2.402, 3.869, 16.191], [-4.482, 2.845, 16.228], [-2.473, 4.855, 16.259], [-4.96, 5.33, 16.958], [-2.999, 7.295, 16.987], [-2.006, 2.394, 16.98], [-0.03, 4.356, 17.04], [-1.527, 5.829, 18.672], [-0.542, 0.92, 18.623], [-3.484, 3.864, 18.596], [1.432, 2.883, 18.638], [-3.974, 6.315, 19.417], [0.935, 5.336, 19.41], [-5.929, 4.358, 19.411], [-1.029, 3.369, 19.411], [-2.498, 4.843, 21.138], [2.4, 3.863, 21.134], [-4.453, 2.889, 21.133], [0.436, 1.9, 21.138], [-2.991, 7.293, 21.926], [-2.011, 2.391, 21.929], [-4.949, 5.326, 21.916], [-0.049, 4.355, 21.904]]}}], "notes_on_the_results": {"notes": ["the chemical potentials given are in the middle of the range that the two crystals allow; the search could add or remove atoms at those, as if from a reservoir, and the interface energy includes what that gained; had the two crystals been their only source, with pure elements left over, the same cells would give about 0.5 J/m², or less if those elements reacted in turn", "at hole barriers under 0.13 eV the Fermi level is inside r²SCAN's own valence band, whose holes may hold the barrier up", "in all of its cells the two crystals have mixed, so the interface isn't abrupt: the barrier there is that of the mixed layer found, and not of the contact's own crystal and face, and the interface energy includes the heat of that reaction, as far as this thin cell and short search let it go"]}, "run_times": ["structure search with the learned potential PET-MAD, 7 runs (100 to 196 atoms): 903 to 1,537 s each on 16 vCPUs (AMD EPYC).", "r²SCAN relaxation in our DFT code, 3 runs (100 to 158 atoms): 93 to 734 s each on 16 vCPUs (AMD EPYC, Intel Xeon).", "r²SCAN single point in our DFT code (158 atoms): 903 s on 16 vCPUs (AMD EPYC).", "r²SCAN single point in our DFT code, 2 runs (100 to 148 atoms): 123 to 294 s each on 16 vCPUs (AMD EPYC)."]}